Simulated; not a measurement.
{"formula": "MgS", "space_group": "R3m", "property": "elastic stiffness", "method": {"name": "r²SCAN, from the stresses under strains of about 1% with the atoms relaxed, at 0 K", "program": "dft", "known_error": "In our tests of r²SCAN on semiconductors and insulators without moments, the bulk modulus was typically 6% from the measured one (167 crystals), and the shear modulus 4%, mostly too high (57)."}, "notes": ["The constants are the independent ones, in Voigt's notation, with x along a and y in the plane of a and b.", "The first three moduli are a polycrystal's, as Hill's means of Reuss's and Voigt's bounds, and they give the sound speeds and the Debye temperature. The hydrostatic bulk modulus is a single crystal's, in the limit of zero pressure. The minimum conductivity is Cahill's estimate of what vibrations alone would carry in the same solid fully disordered, at high temperature, and isn't the crystal's.", "An elastically stable crystal can still have unstable vibrations.", "The remaining notes are on the crystal's structure and ground state.", "The gap in r²SCAN is typically 20 to 30% too narrow, by our tests."], "values": {"bulk_modulus_GPa": 59.9, "shear_modulus_GPa": 21.2, "young_modulus_GPa": 56.8, "poisson_ratio": 0.34, "elastically_stable": true, "elastic_constants_GPa": {"C11": 91.1, "C12": 49.6, "C13": 39.7, "C33": 98.3, "C44": 18.8, "C14": -3.4}, "density_g_per_cm3": 2.06, "hydrostatic_bulk_modulus_GPa": 59.9, "bulk_modulus_bounds_GPa": [59.9, 59.9], "shear_modulus_bounds_GPa": [20.6, 21.8], "universal_anisotropy_index": 0.29, "bulk_over_shear_modulus": 2.83, "young_moduli_along_x_y_z_GPa": [58.8, 58.8, 75.9], "linear_compressibilities_along_x_y_z_per_TPa": [5.49, 5.49, 5.74], "longitudinal_sound_speed_km_per_s": 6.54, "transverse_sound_speed_km_per_s": 3.2, "mean_sound_speed_km_per_s": 3.6, "debye_temperature_K": 379, "minimum_lattice_thermal_conductivity_W_per_m_K": 0.9}, "measured": ["Measured on MgS (Fm-3m): bulk modulus 78.9 GPa.", "Measured on MgS (Fm-3m): bulk modulus 78.9 GPa (powder, high-pressure equation of state).", "Measured on MgS (Fm-3m): density 2.66 g/cm³ (calculated from X-ray cell).", "Measured on MgS (cubic, Fm-3m): density 2.68 g/cm³ (298 K)."], "structure": {"cell": {"a": 4.011, "c": 58.633}, "sites": [["Mg", "3a", 0, 0, 0], ["Mg", "3a", 0, 0, 0.111], ["Mg", "3a", 0, 0, 0.222], ["Mg", "3a", 0, 0, 0.389], ["Mg", "3a", 0, 0, 0.611], ["Mg", "3a", 0, 0, 0.8334], ["S", "3a", 0, 0, 0.0419], ["S", "3a", 0, 0, 0.1529], ["S", "3a", 0, 0, 0.2639], ["S", "3a", 0, 0, 0.4308], ["S", "3a", 0, 0, 0.6529], ["S", "3a", 0, 0, 0.8751]], "relaxed_in": "r²SCAN", "starting_structure": "a calculated one from the Alexandria database"}, "ground_state": {"method": "r²SCAN", "program": "dft", "energy_above_hull_meV_per_atom": 29, "magnetic_order": "none"}, "notes_on_the_results": {"notes": ["The remaining notes are on the crystal's structure and ground state.", "The crystal lies 29 meV per atom above another structure of this formula, a measured one (COD 9008672) in space group Fm-3m."]}, "run_times": {"this_property": ["r²SCAN relaxation in a fixed cell for the elastic constants, 5 runs (12 atoms, 100 k-points): from 5 s (1 step) to 14 s (4 steps) on 16 vCPUs, summing to 56 s."]}}